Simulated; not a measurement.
{"formula": "Sr3Al2TiO8", "space_group": "P-3m1", "property": "spin–orbit splittings at the band edges", "method": {"name": "r²SCAN with spin–orbit coupling", "program": "dft", "known_error": "In our tests on 11 semiconductors with no atom heavier than tellurium, r²SCAN's split-off energies were typically 5% under the measured ones (in Carrier and Wei, arXiv:cond-mat/0403409), while its gaps are usually too narrow, and its spin splittings have had only one test against measurement (Sakano et al., arXiv:1205.3005)."}, "notes": ["The bands, and so the gap, were made self-consistent with spin–orbit coupling, with no atom moved.", "The crystal has an inversion, which with time reversal keeps every level twofold, so no band's spins are split.", "The remaining notes are on the crystal's structure and ground state.", "The gap in r²SCAN is typically 20 to 30% too narrow, by our tests."], "values": {"r²SCAN_gap_without_the_coupling_eV": 2.88, "r²SCAN_gap_with_the_coupling_eV": 2.87, "valence_top_at": "K", "conduction_bottom_at": "Γ", "valence_spin_splitting_meV": 0, "valence_spin_splitting_coefficient_α_eV_Å": 0, "conduction_spin_splitting_meV": 0, "conduction_spin_splitting_coefficient_α_eV_Å": 0}, "structure": {"cell": {"a": 5.484, "c": 7.001}, "sites": [["Sr", "1a", 0, 0, 0], ["Sr", "2d", "1/3", "2/3", 0.3465], ["Al", "2d", "1/3", "2/3", 0.7816], ["Ti", "1b", 0, 0, 0.5], ["O", "2d", "1/3", "2/3", 0.0226], ["O", "6i", 0.1656, 0.8344, 0.6677]], "relaxed_in": "r²SCAN", "starting_structure": "a calculated one from the Alexandria database"}, "ground_state": {"method": "r²SCAN", "program": "dft", "energy_above_hull_meV_per_atom": 82, "magnetic_order": "none"}, "notes_on_the_results": {"notes": ["Without the coupling, the conduction edge at Γ has three levels within 24 meV. With it, the second pair of levels there lies 19 meV higher than the first, and the third 42 meV higher. The closest fit to one threefold level has a split-off energy of 27 meV, with the reverse of the coupling's sign in p orbitals. That doesn't count as a value, since unrelated levels can fit so small an energy by chance.", "Without the coupling, the valence edge isn't a threefold level that lies clear of the other bands, so it gets no split-off energy."]}, "run_times": {"this_property": ["r²SCAN+SOC single point with band energies (14 atoms, 72 k-points, with a search for the band edges over many further k-points): 10 s on 16 vCPUs (AMD EPYC)."]}}